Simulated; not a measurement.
{"material": "GdSi on CdTe(001)", "family": "semiconductors under one contact", "design": {"semiconductor": "CdTe", "face": "(001)", "contact": "GdSi"}, "name": "GdSi on CdTe(001)", "semiconductor": "CdTe", "semiconductor_face": "(001)", "contact": "GdSi", "contact_structure": "FeB type", "contact_space_group": "Pnma", "spin": "none, so any magnetic order is left out", "terminating_element": null, "segregated_element": null, "method": "Periodic cells of alternating semiconductor and contact, each with two interfaces and its own orientation of the contact, which takes the strain. The learned potential PET-MAD chose each cell's endings and arrangement. Our DFT code then relaxed all but the semiconductor's middle in r²SCAN (PAW, 480 eV). A barrier joins r²SCAN's Fermi level to the bulk's HSE06 band edges through the electrostatic potential in that middle, with spin–orbit coupling in the valence edge. It and the interface energy are means of the cell's two interfaces. The interface energy is against the bulk semiconductor and the strained contact, whose strain energy is the learned potential's, at the chemical potentials given, and against the pure element for any added atoms. A relaxation has settled once its forces are under 0.12 eV/Å and the next step promises under 0.03 eV, or once they are under 0.35 eV/Å and two steps have gained under 0.03 eV.", "check_against_measurements": {"summary": "The calculated electron barriers were compared with 84 published values, for cleanly laid metals and a few silicides on 16 semiconductors, and their difference between two semiconductors under one contact was 0.42 eV off (root mean square), or 0.38 eV without two partly finished cases. Diamond, SiC, GaN and ZnO were then set aside, as their barriers had been 0.6 to 1.2 eV off in separate checks of changing the contact, and on the other eleven it was 0.30 eV off, against 0.58 eV for predicting none, with barriers that were 0.16 eV too low on average, and nearly 0.4 eV on ZnS, ZnTe and CdTe. The difference between two contacts on one III–V crystal was worse than predicting none, and so was that between two nitrides or other such compounds on Si or Ge. On Ge, counting a later comparison, six of the seven contacts that were calculated under 0.35 eV measure 0.49 to 0.60. The ordered alloys, InAs, GaSb, AlSb, AlP, BP, BAs, BeTe, CdSe, the polar faces of CdS, compound contacts on any of these but Si and Ge, hole barriers, interface energies and the effect of changing the face are unchecked.", "properties": {"electron barrier": {"bar": "missed, with an error in a change of 0.42 eV, against a bar of 0.40 and 1.50 for predicting no change, once two partly finished cases are counted", "least_change_taken_as_resolved": "0.45 eV"}}, "failed": {"a barrier's change between two contacts on one III–V crystal": "an error in a change of 0.22 eV, against a bar of 0.40 and 0.17 for predicting no change", "a barrier's change between two nitrides or other such compounds on Si or Ge": "an error in a change of 0.36 eV, against a bar of 0.40 and 0.26 for predicting no change"}}, "known_limit": "Where our DFT code holds a lanthanide's 4f shell in the core, it uses pslibrary's PAW files with an added f projector. That projector was set by agreement with VASP, so a repeat in VASP isn't wholly independent.", "notes": ["a negative interface energy may mean that the two crystals gain by reacting, or may come from a free chemical potential's being put in the middle of its range. The barrier is that of the arrangements found, and another search could give a different one", "the 4f electrons of Gd are held in the core, as for a trivalent atom", "every interface is clean and at 0 K; the search lets the outer 3 to 4 Å of each crystal mix, which for a reactive metal can take up most or all of the contact, as that may be only 11 Å thick", "the search is short and can miss the lowest arrangement, and the barriers have no image lowering or band bending", "the k-mesh is shifted to leave out the zone's centre, so states at a band's very edge aren't sampled; a negative barrier means that the Fermi level lies in the band, and its size is rough", "VASP supplied the band edges' small steps from the k-mesh to the true extrema, and the spin–orbit shift", "the learned potential was given Y in place of Gd"], "caution": "Some of these results are doubtful; see the notes after them.", "electron_barrier_eV": 0.37, "hole_barrier_eV": 0.87, "hse06_band_gap_eV": 1.24, "interface_energy_J_per_m2": -0.14, "values_are": "means over the cells", "cells_without_a_result": 0, "barrier_standard_error_eV": 0.6, "barrier_standard_error_is": "from the difference between a cell's two interfaces", "chemical_potentials_against_the_elements_eV": {"Cd": -0.57, "Te": -0.57, "Gd": -0.91, "Si": -0.91}, "cells": [{"contact_face": "(100)", "contact_strains_percent": [2.5, -5.5], "area_angstrom2": 107.6, "formula": "Cd33Gd41Si30Te41", "electron_barrier_eV": 0.37, "hole_barrier_eV": 0.87, "interface_energy_J_per_m2": -0.14, "rough_electron_barriers_at_the_semiconductors_upper_and_lower_faces_from_the_field_in_its_middle_eV": [0.97, -0.23], "k_mesh": [4, 2, 1], "largest_force_eV_per_angstrom": 0.107, "relaxation_settled": true, "thickest_mixed_layer_angstrom": 0.9, "contact_atoms": 71, "contact_atoms_over_3.6_angstrom_from_the_semiconductors": 50, "structure_from_the_learned_potential": {"lattice_angstrom": [[4.639, 4.639, 0.0], [-13.917, 9.278, 0.0], [-4.964, 1.154, 39.229]], "species": ["Si", "Si", "Si", "Si", "Si", "Si", "Si", "Si", "Si", "Si", "Gd", "Gd", "Gd", "Gd", "Gd", "Gd", "Gd", "Gd", "Gd", "Gd", "Te", "Te", "Te", "Cd", "Gd", "Te", "Te", "Cd", "Cd", "Cd", "Te", "Te", "Te", "Te", "Te", "Cd", "Cd", "Cd", "Cd", "Cd", "Te", "Te", "Te", "Te", "Te", "Cd", "Cd", "Cd", "Cd", "Cd", "Te", "Te", "Te", "Te", "Te", "Cd", "Cd", "Cd", "Cd", "Cd", "Te", "Te", "Te", "Te", "Te", "Cd", "Cd", "Cd", "Cd", "Cd", "Te", "Te", "Te", "Te", "Te", "Cd", "Cd", "Cd", "Cd", "Cd", "Te", "Te", "Te", "Te", "Te", "Cd", "Cd", "Cd", "Cd", "Te", "Te", "Te", "Te", "Te", "Te", "Gd", "Gd", "Gd", "Gd", "Gd", "Gd", "Gd", "Gd", "Gd", "Gd", "Si", "Si", "Si", "Si", "Si", "Si", "Si", "Si", "Si", "Si", "Gd", "Gd", "Gd", "Gd", "Gd", "Gd", "Gd", "Gd", "Gd", "Gd", "Si", "Si", "Si", "Si", "Si", "Si", "Si", "Si", "Si", "Si", "Gd", "Gd", "Gd", "Gd", "Gd", "Gd", "Gd", "Gd", "Gd", "Gd"], "cartesian_positions_angstrom": [[-10.089, 9.512, -15.813], [0.249, 1.179, -15.782], [-6.334, 8.565, -15.764], [1.132, 6.757, -15.744], [-2.607, 7.668, -15.719], [-12.167, 8.542, -15.209], [2.68, 4.842, -15.146], [-8.457, 7.574, -15.144], [-0.992, 5.782, -15.068], [-4.737, 6.669, -15.056], [-8.014, 10.466, -14.208], [-1.293, 3.053, -14.154], [-4.236, 9.534, -14.09], [-5.082, 3.98, -14.073], [-11.568, 11.365, -13.83], [-9.305, 13.784, -13.08], [-10.313, 8.101, -13.04], [-6.629, 7.268, -12.954], [-2.804, 6.404, -12.916], [0.957, 5.491, -12.89], [-3.039, 3.657, -11.711], [-6.328, 9.988, -11.65], [-2.363, 9.163, -11.561], [0.075, 2.618, -11.279], [-9.146, 10.982, -10.808], [2.694, 4.029, -10.852], [-11.807, 9.394, -10.838], [-4.771, 4.473, -9.455], [-4.455, 9.398, -9.403], [-9.301, 13.872, -8.583], [-4.623, 6.927, -8.166], [-0.163, 2.622, -8.256], [-9.132, 7.283, -8.36], [-0.116, 6.599, -8.381], [-9.187, 11.268, -7.819], [-6.604, 11.594, -6.499], [-2.19, 6.952, -6.525], [-7.021, 6.957, -6.523], [2.134, 2.336, -6.518], [-2.571, 2.338, -6.59], [-11.598, 9.278, -4.92], [-2.32, 9.278, -4.92], [-6.959, 9.278, -4.92], [2.32, 4.639, -4.92], [-2.32, 4.639, -4.92], [-4.639, 9.278, -3.28], [0.0, 4.639, -3.28], [-4.639, 4.639, -3.28], [-9.278, 9.278, -3.28], [0.0, 0.0, -3.28], [-9.278, 6.959, -1.64], [0.0, 6.959, -1.64], [-4.639, 6.959, -1.64], [-9.278, 11.598, -1.64], [0.0, 2.32, -1.64], [-2.32, 6.959, 0.0], [2.32, 2.32, 0.0], [-2.32, 2.32, 0.0], [-6.959, 6.959, 0.0], [-6.959, 11.598, 0.0], [-2.32, 9.278, 1.64], [2.32, 4.639, 1.64], [-2.32, 4.639, 1.64], [-6.959, 9.278, 1.64], [-11.598, 9.278, 1.64], [0.0, 4.639, 3.28], [-9.278, 9.278, 3.28], [0.0, 0.0, 3.28], [-4.639, 4.639, 3.28], [-4.639, 9.278, 3.28], [0.0, 6.959, 4.92], [-9.278, 11.598, 4.92], [0.0, 2.32, 4.92], [-4.639, 6.959, 4.92], [-9.278, 6.959, 4.92], [2.308, 2.321, 6.595], [-6.943, 7.062, 6.542], [-6.965, 11.632, 6.604], [-2.293, 2.29, 6.59], [-2.319, 6.798, 6.53], [2.094, 4.627, 8.155], [-2.055, 4.599, 8.216], [-2.556, 9.255, 8.04], [-11.951, 9.283, 8.335], [-6.686, 9.282, 8.334], [-9.325, 9.31, 8.592], [-4.621, 4.198, 8.972], [3.432, 5.288, 10.498], [-3.816, 8.385, 10.51], [-0.238, 6.712, 10.761], [-9.076, 11.805, 12.029], [-5.323, 11.13, 12.051], [1.061, 3.437, 12.129], [-6.212, 5.607, 12.138], [-2.597, 4.518, 12.256], [1.662, 6.318, 13.064], [-2.012, 7.339, 13.082], [0.67, 0.712, 13.161], [-5.655, 8.295, 13.193], [-9.451, 9.147, 13.298], [2.99, 3.144, 14.441], [-7.186, 11.543, 14.451], [-8.092, 6.023, 14.471], [-0.707, 4.095, 14.497], [-4.41, 5.078, 14.522], [-0.125, 6.957, 15.381], [-3.805, 7.926, 15.408], [-1.083, 1.37, 15.401], [-11.304, 9.749, 15.418], [-7.522, 8.848, 15.423], [-8.785, 13.42, 16.095], [1.44, 5.079, 16.103], [-9.679, 7.886, 16.112], [-5.957, 6.988, 16.123], [-2.252, 6.042, 16.124], [-2.692, 3.275, 17.236], [1.019, 2.333, 17.229], [-1.754, 8.868, 17.244], [-5.456, 9.794, 17.24], [-9.183, 10.694, 17.225], [-0.356, 5.602, 18.346], [3.349, 4.663, 18.348], [-4.059, 6.547, 18.362], [-7.771, 7.472, 18.366], [-11.495, 8.382, 18.349], [-0.885, 2.756, 19.46], [-11.09, 11.099, 19.475], [-4.599, 3.698, 19.466], [-3.662, 9.265, 19.49], [-7.374, 10.185, 19.485], [-2.464, 4.65, 20.079], [1.242, 3.704, 20.081], [-6.168, 5.588, 20.096], [-5.237, 11.143, 20.104], [-8.952, 12.057, 20.094], [1.643, 6.432, 21.17], [0.714, 0.869, 21.216], [-2.046, 7.378, 21.235], [-5.761, 8.31, 21.249], [-9.474, 9.221, 21.238], [-0.703, 4.124, 22.33], [3.034, 3.177, 22.328], [-4.363, 5.068, 22.328], [-8.069, 5.997, 22.368], [-7.15, 11.536, 22.364]]}, "structure_relaxed_in_r2scan": {"lattice_angstrom": [[4.639, 4.639, 0.0], [-13.917, 9.278, 0.0], [-4.949, 1.162, 39.399]], "species": ["Si", "Si", "Si", "Si", "Si", "Si", "Si", "Si", "Si", "Si", "Gd", "Gd", "Gd", "Gd", "Gd", "Gd", "Gd", "Gd", "Gd", "Gd", "Te", "Te", "Te", "Cd", "Gd", "Te", "Te", "Cd", "Cd", "Cd", "Te", "Te", "Te", "Te", "Te", "Cd", "Cd", "Cd", "Cd", "Cd", "Te", "Te", "Te", "Te", "Te", "Cd", "Cd", "Cd", "Cd", "Cd", "Te", "Te", "Te", "Te", "Te", "Cd", "Cd", "Cd", "Cd", "Cd", "Te", "Te", "Te", "Te", "Te", "Cd", "Cd", "Cd", "Cd", "Cd", "Te", "Te", "Te", "Te", "Te", "Cd", "Cd", "Cd", "Cd", "Cd", "Te", "Te", "Te", "Te", "Te", "Cd", "Cd", "Cd", "Cd", "Te", "Te", "Te", "Te", "Te", "Te", "Gd", "Gd", "Gd", "Gd", "Gd", "Gd", "Gd", "Gd", "Gd", "Gd", "Si", "Si", "Si", "Si", "Si", "Si", "Si", "Si", "Si", "Si", "Gd", "Gd", "Gd", "Gd", "Gd", "Gd", "Gd", "Gd", "Gd", "Gd", "Si", "Si", "Si", "Si", "Si", "Si", "Si", "Si", "Si", "Si", "Gd", "Gd", "Gd", "Gd", "Gd", "Gd", "Gd", "Gd", "Gd", "Gd"], "cartesian_positions_angstrom": [[-10.068, 9.496, -15.857], [0.227, 1.161, -15.826], [-6.354, 8.563, -15.803], [1.11, 6.742, -15.789], [-2.63, 7.671, -15.772], [-12.158, 8.547, -15.284], [2.675, 4.828, -15.204], [-8.482, 7.589, -15.24], [-1.014, 5.782, -15.162], [-4.758, 6.681, -15.157], [-8.003, 10.457, -14.212], [-1.306, 3.049, -14.19], [-4.24, 9.533, -14.121], [-5.088, 3.977, -14.117], [-11.576, 11.372, -13.858], [-9.299, 13.79, -13.104], [-10.342, 8.122, -13.051], [-6.642, 7.268, -12.986], [-2.832, 6.421, -12.977], [0.932, 5.48, -12.928], [-3.055, 3.641, -11.736], [-6.256, 9.988, -11.672], [-2.346, 9.156, -11.566], [0.038, 2.612, -11.316], [-9.068, 11.054, -10.847], [2.685, 4.033, -10.853], [-11.795, 9.399, -10.781], [-4.763, 4.452, -9.504], [-4.421, 9.384, -9.428], [-9.277, 13.875, -8.618], [-4.616, 6.911, -8.178], [-0.16, 2.636, -8.233], [-9.129, 7.258, -8.334], [-0.082, 6.632, -8.286], [-9.202, 11.271, -7.788], [-6.623, 11.594, -6.507], [-2.216, 6.953, -6.52], [-7.003, 6.957, -6.526], [2.13, 2.335, -6.522], [-2.518, 2.34, -6.568], [-11.598, 9.278, -4.92], [-2.32, 9.278, -4.92], [-6.959, 9.278, -4.92], [2.32, 4.639, -4.92], [-2.32, 4.639, -4.92], [-4.639, 9.278, -3.28], [0.0, 4.639, -3.28], [-4.639, 4.639, -3.28], [-9.278, 9.278, -3.28], [0.0, 0.0, -3.28], [-9.278, 6.959, -1.64], [0.0, 6.959, -1.64], [-4.639, 6.959, -1.64], [-9.278, 11.598, -1.64], [0.0, 2.32, -1.64], [-2.32, 6.959, 0.0], [2.32, 2.32, 0.0], [-2.32, 2.32, 0.0], [-6.959, 6.959, 0.0], [-6.959, 11.598, 0.0], [-2.32, 9.278, 1.64], [2.32, 4.639, 1.64], [-2.32, 4.639, 1.64], [-6.959, 9.278, 1.64], [-11.598, 9.278, 1.64], [0.0, 4.639, 3.28], [-9.278, 9.278, 3.28], [0.0, 0.0, 3.28], [-4.639, 4.639, 3.28], [-4.639, 9.278, 3.28], [0.0, 6.959, 4.92], [-9.278, 11.598, 4.92], [0.0, 2.32, 4.92], [-4.639, 6.959, 4.92], [-9.278, 6.959, 4.92], [2.307, 2.314, 6.608], [-6.942, 7.089, 6.549], [-6.968, 11.634, 6.606], [-2.298, 2.3, 6.607], [-2.318, 6.831, 6.542], [2.101, 4.622, 8.142], [-2.053, 4.62, 8.203], [-2.584, 9.292, 8.02], [-11.954, 9.278, 8.339], [-6.679, 9.299, 8.339], [-9.321, 9.317, 8.608], [-4.638, 4.255, 8.925], [3.374, 5.233, 10.547], [-3.754, 8.379, 10.532], [-0.238, 6.748, 10.681], [-9.041, 11.778, 11.93], [-5.309, 11.161, 11.956], [1.011, 3.39, 12.033], [-6.181, 5.642, 12.06], [-2.592, 4.519, 12.193], [1.647, 6.306, 13.052], [-2.028, 7.32, 13.066], [0.678, 0.692, 13.143], [-5.668, 8.314, 13.162], [-9.449, 9.146, 13.267], [2.986, 3.168, 14.362], [-7.184, 11.531, 14.394], [-8.093, 5.998, 14.418], [-0.71, 4.084, 14.465], [-4.417, 5.056, 14.489], [-0.127, 6.943, 15.416], [-3.823, 7.914, 15.429], [-1.068, 1.367, 15.425], [-11.29, 9.754, 15.426], [-7.531, 8.84, 15.441], [-8.77, 13.412, 16.063], [1.455, 5.072, 16.082], [-9.678, 7.877, 16.086], [-5.969, 6.982, 16.102], [-2.256, 6.039, 16.111], [-2.678, 3.286, 17.26], [1.032, 2.344, 17.241], [-1.744, 8.876, 17.264], [-5.45, 9.803, 17.259], [-9.172, 10.703, 17.241], [-0.349, 5.617, 18.363], [3.357, 4.672, 18.356], [-4.061, 6.565, 18.382], [-7.769, 7.486, 18.381], [-11.489, 8.396, 18.363], [-0.877, 2.759, 19.513], [-11.083, 11.103, 19.518], [-4.594, 3.707, 19.528], [-3.663, 9.272, 19.545], [-7.374, 10.189, 19.533], [-2.458, 4.654, 20.118], [1.25, 3.712, 20.106], [-6.172, 5.594, 20.137], [-5.242, 11.154, 20.133], [-8.951, 12.059, 20.12], [1.651, 6.424, 21.241], [0.722, 0.852, 21.266], [-2.048, 7.364, 21.303], [-5.768, 8.305, 21.318], [-9.478, 9.214, 21.306], [-0.69, 4.109, 22.41], [3.027, 3.167, 22.394], [-4.373, 5.063, 22.41], [-8.081, 6.002, 22.433], [-7.151, 11.533, 22.425]]}}], "notes_on_the_results": {"notes": ["in cell 1 the two interfaces together are rich in the semiconductor's anions, as the search could choose among a face's endings and add atoms; a real contact with fewer to draw on could have another barrier", "the chemical potentials given are in the middle of the range that the two crystals allow; the search could add or remove atoms at those, as if from a reservoir, and the interface energy includes what that gained; had the two crystals been their only source, with pure elements left over, the same cells would give about 0.9 J/m², or less if those elements reacted in turn", "at electron barriers under 0.12 eV the Fermi level is inside r²SCAN's own conduction band, whose electrons may hold the barrier up", "the calculated gap is 0.2 to 0.4 eV narrower than the measured one"]}, "run_times": ["structure search with the learned potential PET-MAD (145 atoms): 732 s on 16 vCPUs (AMD EPYC).", "r²SCAN relaxation in our DFT code (145 atoms): 1,546 s on 16 vCPUs (AMD EPYC).", "r²SCAN single point in our DFT code (145 atoms): 440 s on 60 vCPUs (AMD EPYC)."]}